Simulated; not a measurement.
{"what": "Modifying a surface, as before an etch: added O, on bare Rh(100)", "coverage": "4 O atoms in the cell, which is 3.5 per nm², or 1/4 for each (1×1) cell of the unreconstructed face", "series": "The coverage changes, through 1, 4, 8, 12, 16, 24 and 32 in the cell.", "method": "Plane-wave PAW DFT in our DFT code, with a smooth cutoff centred on 570 eV, a Γ-centred 3×3 mesh, a dipole correction, and Gaussian smearing of 0.2 eV, extrapolated to zero. Slabs and gases were relaxed in r²SCAN+rVV10. RPBE and rev-vdW-DF2 are single points on the r²SCAN+rVV10 structures and lattice, and of those only rev-vdW-DF2 has dispersion. The cell keeps the untreated lattice, so a modified layer can be strained. Energies have no zero-point, thermal or spin–orbit terms, and none is a barrier. Each slab's energy had a search for lower electronic states, spin-polarised ones included. Each gas is the lowest of a few shapes, in each functional's own lowest spin, which needn't be the measured ground state.", "starting_surface": "Rh₈₀, over 114.8 Å². The slab was cut from the bulk crystal, with 5 atomic layers. The lowest 2 are held at the bulk's places.", "search": "Basin hopping with short anneals, on the learned potentials PET-MAD-XS and PET-MAD-S (1.6), which have no spin, tried 9,085 structures, with the added atoms on the surface, in its bonds and beneath it. The lowest structures with other added elements were also tried here, first on a learned potential. The surface's own atoms could move, but none was added or lost. A structure didn't count if a molecule had come off, if two like added atoms had bonded, if one lay among the held atoms, or if it stood over 6 Å above the starting top. DFT calculated 16 of them and relaxed 6, with PET-MAD-S choosing the optimiser's steps. DFT ranked them without spin, apart from the few that had a search for lower states, and then tried 6 of the others again with spin. The lowest in this cell needn't be the real surface's form, nor one that it can reach.", "known_errors": "This kind's check against measurements passed for structures, and missed for energies and levels. In r²SCAN+rVV10, 25 bond lengths of adatoms on metals, Si and Ge were off by a mean 1.3% (0.03 Å), and the commonest site was right in all 30 layers, though for I on Ni(100) the lowest structure was a rebuilt one, and not the measured overlayer. It overbound H, O, Cl and I on metals by a mean 12% of the bond to the free atom (0.41 eV in 14 cases, against a mark of 8%), and by 28% in the four with a halogen. On those 14, rev-vdW-DF2 erred by 12% and RPBE by 5%. They take the lowest calculated coverage, which can be below the measured one. In r²SCAN+rVV10, eight changes of a work function, ionisation energy or electron affinity were off by a mean 38% (0.51 eV, against a mark of 25%), and 11 of 12 measured signs were right. The largest error was 87% (2.6 eV), for O on diamond, where the search found a rebuilt layer that the real surface needn't have. Against nine measured enthalpies of reactions among main-group gases, the bare electronic energies were off by a mean 2% (0.16 eV) in r²SCAN+rVV10, 8% in RPBE, 5% in rev-vdW-DF2 and 2% in HSE06. Against four of tungsten's fluorides, which also lack spin–orbit coupling, r²SCAN+rVV10 overbound by a mean 7% (0.9 eV). Removal energies haven't been checked against measurements, and aren't etch rates. They can jump by several eV between coverages, with how well the hole heals. Of about 1,600 whose remaining atoms another calculation also reached, a fifth were over 10% lower with the rest in its lowest known form. RPBE's removal energies can be far below the others'. In one test each on Si, TiN and HfO₂, relaxing the slabs in RPBE at its own volume raised them by 1, 5 and 19% (up to 0.65 eV), which closed under a fifth of that difference. A second search, twice as hard and from another seed, ended over 0.05 eV a cell above or below the first in 3 of 78 plain overlayers, and in 33 of 76 rebuilt layers. Those 33 differed by a median 3% of the mean reaction energy (0.04 eV), and four by over 10%. On the same structures and one k-point, VASP differed from our DFT code by a mean 0.7% in both 173 reaction energies (0.01 eV) and 100 removal energies (0.03 eV).", "doubts": ["Some of these results are doubtful; see the notes after them."], "lowest_structure_in_r²SCAN+rVV10": "The added atoms lie on the surface, and break none of its back bonds.", "reaction_energies_eV (negative is downhill)": [{"reaction": "1/2 O₂(g) → O(surface)", "mean_from_the_starting_surface": {"r²SCAN+rVV10": -2.33, "RPBE": -1.7, "rev-vdW-DF2": -2.2}, "methods_on_its_sign": "they agree", "mean_from_1_to_4_in_the_cell": {"r²SCAN+rVV10": -2.34, "RPBE": -1.7, "rev-vdW-DF2": -2.2}}, {"reaction": "O(g) → O(surface)", "mean_from_the_starting_surface": {"r²SCAN+rVV10": -5.17, "RPBE": -4.59, "rev-vdW-DF2": -5.28}, "methods_on_its_sign": "they agree"}, {"reaction": "H₂O(g) → O(surface) + H₂(g)", "mean_from_the_starting_surface": {"r²SCAN+rVV10": 0.15, "RPBE": 0.66, "rev-vdW-DF2": 0.22}, "methods_on_its_sign": "they agree"}], "taking_off_an_atom": {"about": "The energy to take one atom of the surface into the gas, alone or with ligands from within 5 Å. PET-MAD-S ranked up to 12 unlike atoms that have enough within that reach, mostly with only their own and the nearest others, and DFT relaxed what the easiest of those left behind. That had no further search, so each value is an upper bound on its reaction's energy in this cell. A lone atom was taken from a modified site. Bonds and moves are net changes, since a like atom can drop into the hole. Only these products were tried.", "from_this_surface": [{"leaves_as": "Rh(g)", "its_unpaired_electrons_in_r²SCAN+rVV10": 3, "energy_eV": {"r²SCAN+rVV10": 6.26, "RPBE": 5.19, "rev-vdW-DF2": 6.54}, "methods_on_the_sign": "they agree", "bonds_cut": {"Rh–Rh": 8, "Rh–O": 1}, "atoms_tried": 1, "largest_move_of_the_rest_Å": 0.22, "doubts": ["Some of these results are doubtful; see the notes after them."], "notes_on_the_results": {"doubts": ["In r²SCAN+rVV10 the program warned of: unconfirmed nonmagnetic state."]}}, {"leaves_as": "RhO₂(g)", "its_unpaired_electrons_in_r²SCAN+rVV10": 1, "energy_eV": {"r²SCAN+rVV10": 7.49, "RPBE": 5.01, "rev-vdW-DF2": 6.73}, "methods_on_the_sign": "they agree", "bonds_cut": {"Rh–Rh": 8, "Rh–O": 7}, "its_ligands": "It had 1 of its 2 ligands, and took 1 from other atoms.", "atoms_tried": 1, "largest_move_of_the_rest_Å": 0.1, "doubts": ["Some of these results are doubtful; see the notes after them."], "notes_on_the_results": {"doubts": ["In r²SCAN+rVV10 the program warned of: unconfirmed nonmagnetic state."]}}], "from_the_starting_surface": [{"leaves_as": "Rh(g)", "its_unpaired_electrons_in_r²SCAN+rVV10": 3, "energy_eV": {"r²SCAN+rVV10": 6.48, "RPBE": 5.55, "rev-vdW-DF2": 6.83}, "methods_on_the_sign": "they agree", "bonds_cut": {"Rh–Rh": 8}, "atoms_tried": 1, "largest_move_of_the_rest_Å": 0.04, "doubts": ["Some of these results are doubtful; see the notes after them."], "notes_on_the_results": {"doubts": ["In r²SCAN+rVV10 the program warned of: unconfirmed nonmagnetic state."]}}]}, "the_modified_layer": {"about": "All in r²SCAN+rVV10, as means over each group. For the surface's own atoms, two numbers are the values before and after the modification. Bonds are judged by distance. A back bond joins two of the starting surface's atoms, other than H and terminal groups, and counts as broken once it's 25% longer or another atom has gone into it. ICOHP (more negative for a stronger covalent bond, and not a bond energy) and the bond order ICOBI come from our DFT code's own, still provisional projection, and compare only between bonds of the same elements. Bader's charges are left out where their basins are in doubt. Löwdin's depend on the projection, and show only trends.", "added_atoms": [{"atoms": "4 O, bonded to 4 Rh", "height_over_those_Å": 0.99, "Bader_charge_e": -0.86, "Löwdin_charge_e": -0.7, "O–Rh": {"length_Å": 2.124, "ICOHP_eV": -2.25, "ICOBI": 0.32}}], "lowest_and_highest_added_atom_over_the_starting_top_Å": [1.03, 1.03], "mean_distance_to_the_nearest_like_added_atom_Å": {"O": 5.36}, "the_surface's_atoms": [{"atoms": "16 Rh, bonded to 1 O of the added atoms", "rise_Å": 0.04, "Bader_charge_e": [-0.04, 0.17], "change_of_Löwdin_charge_e": 0.17, "back_bonds_an_atom": {"before": 8.0, "kept": 8.0}, "kept_back_bonds": {"to": "Rh", "length_Å": [2.65, 2.666], "ICOHP_eV": [-1.33, -1.2], "ICOBI": [0.267, 0.246]}}], "broken_back_bonds_in_the_cell": 0}, "levels_eV": {"work_function_before_and_after": {"r²SCAN+rVV10": [5.2, 5.52], "RPBE": [4.92, 5.2], "rev-vdW-DF2": [5.38, 5.66]}, "its_change": {"r²SCAN+rVV10": 0.32, "RPBE": 0.28, "rev-vdW-DF2": 0.28}}, "other_structures": {"others_that_r²SCAN+rVV10_relaxed_to_within_0.01_to_0.2_eV_a_cell": 3, "some_with_other_sites_or_bonds (which needn't be the next lowest)": [{"r²SCAN+rVV10_energy_above_this_one_eV_a_cell": 0.12, "added_atoms": "4 O bonded to 3 Rh. Broken bonds of the surface's own: 0."}, {"r²SCAN+rVV10_energy_above_this_one_eV_a_cell": 0.13, "added_atoms": "4 O bonded to 3 Rh. Broken bonds of the surface's own: 8. New ones: 4."}, {"r²SCAN+rVV10_energy_above_this_one_eV_a_cell": 0.28, "added_atoms": "4 O bonded to 3 Rh. Broken bonds of the surface's own: 8."}]}, "structure": {"about": "Relaxed in r²SCAN+rVV10, in Cartesian Å, and without its 32 deepest atoms.", "cell": [[10.714, 0.0, 0.0], [0.0, 10.714, 0.0], [0.0, 0.0, 27.0]], "added": ["O 5.36 8.04 10.54", "O 5.36 2.68 10.54", "O 0.00 8.04 10.54", "O 10.71 2.68 10.54"], "others": ["Rh 9.39 4.01 9.55", "Rh 1.33 9.36 9.55", "Rh 6.68 9.36 9.55", "Rh 6.68 6.71 9.55", "Rh 6.68 1.35 9.55", "Rh 6.68 4.01 9.55", "Rh 1.33 6.71 9.55", "Rh 1.33 4.01 9.55", "Rh 9.39 9.36 9.55", "Rh 9.39 1.35 9.55", "Rh 4.03 6.71 9.55", "Rh 4.03 1.35 9.55", "Rh 4.03 4.01 9.55", "Rh 4.03 9.36 9.55", "Rh 9.39 6.71 9.55", "Rh 1.33 1.35 9.55", "Rh 8.04 10.71 7.77", "Rh 2.68 5.36 7.77", "Rh 2.68 0.00 7.77", "Rh 8.04 5.36 7.77", "Rh 2.68 2.68 7.68", "Rh 5.36 5.36 7.68", "Rh 5.36 0.00 7.68", "Rh 8.04 8.04 7.68", "Rh 0.00 5.36 7.68", "Rh 0.00 10.71 7.68", "Rh 2.68 8.04 7.68", "Rh 8.04 2.68 7.68", "Rh 5.36 8.04 7.64", "Rh 5.36 2.68 7.64", "Rh 10.71 8.04 7.64", "Rh 0.00 2.68 7.64", "Rh 6.70 4.02 5.79", "Rh 6.70 9.38 5.79", "Rh 1.34 6.70 5.79", "Rh 1.34 9.37 5.79", "Rh 4.02 4.02 5.79", "Rh 4.02 6.70 5.79", "Rh 4.02 9.38 5.79", "Rh 4.02 1.34 5.79", "Rh 6.70 6.70 5.79", "Rh 6.70 1.34 5.79", "Rh 9.37 4.02 5.79", "Rh 9.37 6.70 5.79", "Rh 9.37 9.37 5.79", "Rh 9.37 1.34 5.79", "Rh 1.34 4.02 5.79", "Rh 1.34 1.34 5.79"]}, "notes_on_the_results": {"doubts": ["Of the starting surface: In r²SCAN+rVV10 the program warned of: unconfirmed nonmagnetic state."]}, "run_times": ["r²SCAN+rVV10 relaxation of the starting surface in our DFT code, with other functionals' single points (80 atoms): 3,024 s on 16 vCPUs (AMD EPYC).", "r²SCAN+rVV10 relaxations of a gas in our DFT code, with other functionals' single points, 6 runs (1 to 3 atoms): 29 to 2,638 s each on 8 vCPUs (AMD EPYC).", "relaxations with the treatment undone, on the learned potential PET-MAD-S (1.6): 14 s on 32 vCPUs (AMD EPYC).", "r²SCAN+rVV10 relaxations of the surfaces that products leave behind, in our DFT code, with other functionals' single points, 2 runs (79 to 83 atoms): 1,570 to 3,976 s each on 32 vCPUs (AMD EPYC).", "basin hopping on the learned potentials PET-MAD-XS and PET-MAD-S (1.6), 2 runs (84 atoms): 703 to 1,076 s each on 16 vCPUs (AMD EPYC).", "r²SCAN+rVV10 relaxations of a coverage's candidates in our DFT code, with other functionals' single points, 2 runs (84 atoms): 3,951 to 15,890 s each on 32 vCPUs (AMD EPYC, Intel Xeon).", "relaxations with a learned potential, and not DFT (84 atoms): 1 s on one shared H100."]}